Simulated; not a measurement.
{"formula": "Sm2SCl4", "space_group": "C2/c", "property": "phonon spectrum", "method": {"name": "harmonic phonons by finite displacements in r²SCAN", "program": "Our DFT code for the forces and phonopy 4.13 for the interpolation, with our own scripts for the force constants and sums", "known_error": "In our tests of r²SCAN on insulators without moments, the highest optical frequency at Γ, without any longitudinal shift, was typically 1.3% from the measured one (91 crystals) and the entropy at 298 K 1.2% (62), with nine in ten within about 6 and 4%, but one soft polar mode was 30% too low."}, "notes": ["The force constants are from frozen waves at 6 distinct wavevectors, on a superlattice that is at least 12 Å across.", "The LO–TO splitting is from Born charges and ε∞ found by perturbation theory in our DFT code with r²SCAN.", "The optical frequencies at Γ are without the shift of the longitudinal modes.", "The sums over the modes are given whether or not the crystal survives to each temperature, and leave out anharmonicity and thermal expansion.", "The sums also lack the part of the 4f electrons that are held in the core.", "An instability between the calculated wavevectors could be missed, as could a weak one to a uniform strain.", "The Debye temperature is that of a Debye spectrum with the same mean frequency, and can lie far from the usual one, which rests on the sound waves.", "The dispersion's lines are in the reciprocal axes of the conventional cell, and run from Γ up to the wave that doubles the primitive cell. A point with * is interpolated, which is least sure for the lowest branches, and can make a real mode imaginary. At ζ = 0 the longitudinal modes have their shift for that direction.", "Wavevectors q are in the reciprocal axes of the conventional cell.", "Our tests of these vibrations against measurement had no crystal with a partly filled 4f shell in the core.", "The remaining notes are on the crystal's structure and ground state.", "Sm is calculated as trivalent, with its 4f electrons held in the core, so their moment and levels are left out. Its PAW file is pslibrary's, regenerated with an added f projector that was set by agreement with VASP.", "Sm's empty 4f level may really lie below the conduction band, and narrow the gap.", "The gap in r²SCAN is usually too narrow, unless a real 4f level lies inside it."], "structure": {"cell": {"a": 15.259, "b": 6.429, "c": 7.032, "beta": 98.06}, "sites": [["Sm", "8f", 0.1073, 0.2072, 0.0778], ["S", "4e", 0, 0.9347, 0.25], ["Cl", "8f", 0.0885, 0.3952, 0.4245], ["Cl", "8f", 0.2202, 0.0804, 0.8198]], "relaxed_in": "r²SCAN", "starting_structure": "a measured one from the Crystallography Open Database"}, "values": {"has_imaginary_modes": false, "highest_frequency_cm-1": 328, "optical_frequencies_at_gamma_cm-1": [58, 70, 74, 74, 83, 84, 92, 96, 98, 106, 117, 118, 118, 135, 137, 139, 147, 149, 153, 157, 164, 172, 175, 179, 191, 195, 207, 216, 221, 225, 227, 228, 238, 246, 262, 280, 281, 306, 308], "highest_longitudinal_frequency_at_gamma_cm-1": 328, "frequencies_at_zone_boundary_cm-1": {"q = (1, 0, 0)": [35, 41, 43, 62, 64, 78, 80, 81, 82, 84, 97, 102, 103, 106, 113, 117, 124, 129, 139, 149, 149, 153, 163, 168, 175, 183, 189, 199, 205, 211, 212, 225, 229, 229, 238, 253, 256, 263, 273, 282, 308, 318], "q = (1/2, 1/2, 0)": [44, 58, 59, 61, 69, 74, 82, 84, 90, 96, 101, 102, 103, 104, 119, 123, 126, 133, 137, 145, 146, 154, 157, 161, 167, 169, 181, 200, 209, 209, 218, 218, 224, 235, 239, 243, 248, 269, 277, 289, 310, 314], "q = (1/2, 1/2, 1/2)": [45, 52, 58, 64, 65, 73, 75, 84, 85, 99, 100, 103, 106, 107, 111, 114, 119, 124, 146, 146, 151, 153, 158, 159, 164, 178, 197, 209, 210, 212, 213, 217, 225, 225, 246, 247, 257, 259, 275, 281, 308, 311], "q = (1, 0, 1/2)": [50, 50, 63, 63, 64, 64, 76, 76, 90, 90, 103, 103, 105, 105, 120, 120, 136, 136, 141, 141, 144, 144, 154, 154, 169, 169, 204, 204, 211, 211, 213, 213, 221, 221, 248, 248, 268, 268, 286, 286, 307, 307], "q = (0, 0, 1/2)": [55, 55, 63, 63, 78, 78, 84, 84, 91, 91, 98, 98, 104, 104, 117, 117, 122, 122, 141, 141, 143, 143, 162, 162, 172, 172, 194, 194, 211, 211, 216, 216, 220, 220, 245, 245, 264, 264, 290, 290, 315, 315]}, "dispersion_cm-1": {"(ζ, 0, 0)": {"ζ = 0": [0, 0, 0, 58, 70, 74, 83, 83, 84, 92, 96, 98, 115, 117, 118, 118, 135, 137, 144, 147, 149, 153, 157, 164, 175, 176, 179, 191, 207, 216, 219, 225, 227, 228, 238, 246, 258, 262, 280, 281, 308, 316], "ζ = 1/2*": [21, 25, 43, 51, 69, 72, 76, 83, 85, 94, 98, 100, 109, 109, 116, 117, 132, 132, 140, 147, 149, 152, 162, 169, 170, 180, 190, 190, 208, 212, 216, 225, 227, 229, 238, 250, 257, 263, 275, 283, 308, 317], "ζ = 1": [35, 41, 43, 62, 64, 78, 80, 81, 82, 84, 97, 102, 103, 106, 113, 117, 124, 129, 139, 149, 149, 153, 163, 168, 175, 183, 189, 199, 205, 211, 212, 225, 229, 229, 238, 253, 256, 263, 273, 282, 308, 318]}, "(0, ζ, 0)": {"ζ = 0": [0, 0, 0, 58, 70, 74, 74, 83, 84, 96, 98, 101, 106, 117, 118, 118, 135, 139, 143, 147, 149, 153, 164, 172, 173, 179, 179, 191, 195, 207, 219, 221, 225, 228, 238, 246, 262, 275, 281, 293, 306, 308], "ζ = 1/2*": [44, 54, 56, 63, 70, 79, 80, 86, 89, 95, 97, 102, 104, 113, 113, 117, 128, 134, 135, 147, 147, 155, 157, 158, 168, 172, 182, 197, 204, 215, 218, 218, 224, 235, 237, 245, 246, 271, 276, 289, 310, 314], "ζ = 1": [35, 41, 43, 62, 64, 78, 80, 81, 82, 84, 97, 102, 103, 106, 113, 117, 124, 129, 139, 149, 149, 153, 163, 168, 175, 183, 189, 199, 205, 211, 212, 225, 229, 229, 238, 253, 256, 263, 273, 282, 308, 318]}, "(0, 0, ζ)": {"ζ = 0": [0, 0, 0, 58, 70, 74, 77, 83, 84, 92, 96, 98, 106, 117, 118, 121, 135, 137, 143, 147, 149, 153, 157, 164, 175, 179, 179, 191, 197, 207, 216, 225, 227, 228, 233, 246, 262, 280, 281, 290, 308, 325], "ζ = 1/4*": [29, 34, 52, 64, 72, 77, 78, 86, 87, 90, 95, 102, 103, 105, 120, 122, 129, 130, 140, 145, 147, 151, 158, 164, 172, 173, 187, 197, 200, 210, 215, 223, 224, 225, 238, 247, 262, 271, 287, 290, 310, 321], "ζ = 1/2": [55, 55, 63, 63, 78, 78, 84, 84, 91, 91, 98, 98, 104, 104, 117, 117, 122, 122, 141, 141, 143, 143, 162, 162, 172, 172, 194, 194, 211, 211, 216, 216, 220, 220, 245, 245, 264, 264, 290, 290, 315, 315]}}, "density_of_states": {"bin_width_cm-1": 20, "percent_of_modes": [0, 1, 5, 10, 10, 11, 6, 11, 7, 4, 10, 7, 5, 5, 3, 5, 0]}, "mean_frequency_cm-1": 160, "mean_frequency_by_element_cm-1": {"Sm": 107, "S": 250, "Cl": 164}, "debye_temperature_of_the_mean_frequency_K": 308, "widest_gap_cm-1": 9, "branch_groups": [{"branches": 40, "range_cm-1": [0, 297], "kinetic_energy_percent": {"Cl": 59, "Sm": 30, "S": 11}}, {"branches": 2, "range_cm-1": [306, 328], "kinetic_energy_percent": {"S": 79, "Cl": 16}}], "zero_point_energy_meV_per_atom": 29.8, "vibrational_free_energy_meV_per_atom": {"50 K": 29, "100 K": 25, "200 K": 4, "298 K": -27, "600 K": -167, "1000 K": -412}, "vibrational_entropy_J_per_K_mol_atoms": {"50 K": 4.3, "100 K": 12.7, "200 K": 26.2, "298 K": 35.3, "600 K": 52.2, "1000 K": 64.8}, "isochoric_heat_capacity_J_per_K_mol_atoms": {"50 K": 8.1, "100 K": 16.3, "200 K": 22.0, "298 K": 23.5, "600 K": 24.6, "1000 K": 24.8}, "isochoric_specific_heat_at_298_K_J_per_g_K": 0.347, "mean_on_site_force_constant_N_per_m": {"Sm": 129, "S": 126, "Cl": 65}, "rms_displacement_along_one_axis_at_298_K_Å": {"Sm": 0.096, "S": 0.094, "Cl": 0.123}, "rms_displacement_along_one_axis_at_0_K_Å": {"Sm": 0.037, "S": 0.05, "Cl": 0.059}, "rms_displacement_by_axis_at_298_K_Å": {"Sm": {"a": 0.102, "b": 0.097, "c": 0.088}, "S": {"a": 0.096, "b": 0.098, "c": 0.088}, "Cl": {"a": 0.122, "b": 0.127, "c": 0.119}}}, "ground_state": {"method": "r²SCAN", "program": "our DFT code", "energy_above_hull_meV_per_atom": 2, "magnetic_order_without_4f_moments": "none"}, "notes_on_the_results": {"notes": ["The zone's boundary is listed only where a wave doubles the cell. The softest mode there has 62% of its kinetic energy on Sm and 38% on Cl. Cl moves furthest."]}, "run_times": {"this_property": ["Our DFT code, r²SCAN single point, 25 runs (14 atoms, 48 k-points): 17 to 29 s each on 4 vCPUs (AMD EPYC), summing to 9.9 min.", "Our DFT code, r²SCAN single point, 77 runs (28 atoms, 24 k-points): 11 to 25 s each on 16 vCPUs (AMD EPYC), summing to 21 min.", "Our DFT code, r²SCAN DFPT permittivity and Born charges with their ground state (14 atoms, 30 k-points, 48-point k-mesh for the field's response in a reduced basis, 240-point k-mesh for the sum of the electric susceptibility): 95 s on 16 vCPUs (AMD EPYC).", "phonopy, phonon spectrum and thermal properties from given force constants (14 atoms): 5 s on 4 vCPUs (AMD EPYC).", "phonopy, phonon density of states from given force constants (14 atoms): 3 s on 4 vCPUs (AMD EPYC).", "phonopy, phonon dispersion from given force constants (14 atoms): 2 s on 4 vCPUs (AMD EPYC).", "Together these used 6.8 vCPU-hours."]}}